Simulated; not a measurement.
{"formula": "Cs5PS4Cl2", "space_group": "Amm2", "property": "effective masses", "method": {"name": "r²SCAN+rVV10 without spin–orbit coupling or phonons, as the bare bands' conductivity masses, averaged over each edge's carriers at 300 K", "program": "The DFT code and BoltzTraP2 26.3.1", "known_error": "We have no test on bands as narrow as its holes', whose masses depend strongly on the functional, and whose real carriers often hop as small polarons, while in our tests the electrons' masses of 12 semiconductors were 8% off HSE06's."}, "notes": ["A carrier's mass is the harmonic mean over directions.", "The distance to the next band is the least at one k-point, among the states within 0.1 eV of the edge.", "Values are capped at 50 mₑ. A heavier mass is only rough, and the interpolation's noise can make it far too light.", "Coordinates of k are in the reciprocal axes of the conventional cell.", "The remaining notes are on the crystal's structure and ground state.", "The gap in r²SCAN+rVV10 is typically 20 to 30% too narrow, by our tests."], "structure": {"cell": {"a": 10.13, "b": 11.129, "c": 8.037}, "sites": [["Cs", "2a", 0, 0, 0], ["Cs", "8f", 0.2657, 0.1852, 0.4939], ["P", "2b", 0.5, 0, 0.9641], ["S", "4c", 0.3338, 0, 0.1117], ["S", "4e", 0.5, 0.1476, 0.8116], ["Cl", "4d", 0, 0.2447, 0.7444]], "relaxed_in": "r²SCAN+rVV10", "starting_structure": "a calculated one, made by putting other elements into a structure from the Materials Project or the Crystallography Open Database and relaxing it with the learned potential PET-OMat"}, "values": {"electron_mass_mₑ": 1.2, "electron_masses_by_direction_mₑ": {"along b": 0.78, "along c": 0.94, "along a": 9.9}, "electron_density_of_states_mass_mₑ": 1.5, "effective_density_of_conduction_states_at_300_K_per_cm3": 4.6e+19, "conduction_bottom_at": "zone-boundary point k = (0, 1, 0)", "distance_to_the_next_conduction_band_eV": 0.86, "hole_mass_mₑ": 3.8, "hole_masses_by_direction_mₑ": {"along a": 1.3, "along b": "over 50", "along c": "over 50"}, "hole_density_of_states_mass_mₑ": 11, "effective_density_of_valence_states_at_300_K_per_cm3": 8.6e+20, "valence_top_at": "zone-boundary point k = (0, 0.5, 0.5)", "distance_to_the_next_valence_band_eV": 0.0}, "ground_state": {"method": "r²SCAN+rVV10", "program": "dft", "energy_above_hull_meV_per_atom": 85, "magnetic_order": "none"}, "notes_on_the_results": {"notes": ["Holes, whose edge lies at the zone-boundary point k = (0, 0.5, 0.5): 1.33 mₑ along a, 51 along b and 54 along c, with a harmonic mean of 3.80. Their density-of-states mass, with all bands and valleys, is 10.6 mₑ. At the edge's own wavevector, the next band lies 0.12 eV lower. Among the states within 0.1 eV of the edge, that vertical distance falls to zero."]}, "run_times": {"this_property": ["r²SCAN+rVV10 single point with band energies, 5 runs (12 atoms, 24 k-points): from 10 s (bands at 32 k-points) to 59 s (bands at 320 k-points) on 16 vCPUs (Intel Xeon), summing to 2.8 min.", "BoltzTraP2, band interpolation and Boltzmann transport (12 atoms, 5 bands, 447 irreducible k-points): 3 s on 4 vCPUs (AMD EPYC).", "Together these used 45 vCPU-minutes."]}}